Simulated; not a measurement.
{"formula": "Ba3YB9O18", "space_group": "P6_3/m", "property": "pair of antisites", "of": {"defect": "Ba and Y on each other's sites", "charge": 0}, "method": {"name": "r²SCAN supercell, relaxed in a fixed cell", "program": "dft", "known_error": "It wasn't checked against measurement; in our tests larger cells changed it by up to 0.52 eV, and may change it by more where the two atoms aren't neighbours or leave their sites."}, "notes": ["Two nearby atoms of unlike elements, from among B, Ba and Y, were exchanged in a supercell of 186 atoms that repeats every 12.5 Å, and all atoms were relaxed in the fixed cell.", "Only the neutral defect was calculated, though in a crystal with a gap a charged one may cost less.", "An element's sites are numbered in the order in which the structure lists them.", "The remaining notes are on the crystal's structure and ground state.", "The gap in r²SCAN is typically 20 to 30% too narrow, by our tests."], "values": {"energy_to_exchange_two_nearby_atoms_eV": 2.3}, "structure": {"cell": {"a": 7.215, "c": 16.859}, "sites": [["Ba", "2a", 0, 0, 0.25], ["Ba", "4f", "1/3", "2/3", 0.1303], ["Y", "2b", 0, 0, 0], ["B", "6h", 0.4951, 0.1165, 0.25], ["B", "12i", 0.1647, 0.4495, 0.5824], ["O", "6h", 0.0814, 0.4143, 0.25], ["O", "6h", 0.458, 0.2905, 0.25], ["O", "12i", 0.0042, 0.2495, 0.5828], ["O", "12i", 0.1234, 0.62, 0.5816]], "relaxed_in": "r²SCAN", "starting_structure": "a measured one from the Crystallography Open Database"}, "ground_state": {"method": "r²SCAN", "program": "dft", "energy_above_hull_meV_per_atom": 8, "magnetic_order": "none"}, "notes_on_the_results": {"notes": ["The cheapest pair that stays exchanged is Ba2–Y (4.71 Å), whose exchange takes 2.30 eV.", "The mean distance to the atoms that were nearest to each site goes from 2.87 to 2.64 Å with Y on Ba2's site (9 O, which end at 2.28 to 3.54 Å) and from 2.27 to 2.65 Å with Ba on Y's site (6 O, which end at 2.60 to 2.78 Å). Those atoms are each site's nearest before the swap, and needn't be so afterwards. The distances that shorten by 0.4 Å or more, to under 3.6 Å, are 1 O–Y from 2.90 to 2.28 Å, 3 O–Y from 2.72 to 2.30 Å, 4 Ba–O from 3.34 to 2.84 Å, 3 Ba–O from 3.34 to 2.91 Å, 1 Ba–O from 3.56 to 3.15 Å, 1 O–Y from 3.56 to 2.89 Å and 9 more, which may include new bonds. In all, 1 B and 2 O move by 0.6 to 1.0 Å.", "The crystal's gap in r²SCAN is 5.99 eV, and the swap leaves no level deep in it, and no free electrons or holes. Its filled levels lie up to about 0.2 eV above the valence band.", "The swap is set against the supercell relaxed without it, which lies 0.11 eV under the undistorted crystal. A learned potential (PET-OMat) gave DFT its first guesses. It finds the crystal itself ready to distort, as DFT does, so it didn't look for other minima, and one may be lower. Also relaxed: Ba1–Y (4.21 Å), 0.29 eV higher; B2–Ba2 (3.35 Å), 4.44 eV higher; B2–Ba2 (4.18 Å), 4.81 eV higher; B2–Ba1 (4.01 Å), 5.28 eV higher. B1–Ba2 (3.49 Å) and B2–Ba2 (3.86 Å) don't count, since on relaxing one of the two atoms goes back to its own site. B2–Ba2 (4.18 Å), which is much dearer, fails a check, so its own energy is unsure. Of the 118 atoms over 5.0 Å away, it moves 4 by more than the 0.5 Å that is allowed. The largest such move is O's 0.80 Å, so the supercell may be too small for it, or the crystal unstable. Further pairs were relaxed only with that potential, which puts B2–Y (3.16 Å), B1–Y (5.90 Å), B1–Y (5.31 Å) and 5 more higher, though it can misrank them, but can't rule out B1–Ba1 (3.23 Å)."]}, "run_times": {"this_property": ["Choice of a supercell, 2 runs: 1 to 2 s each on 16 vCPUs.", "The learned potential PET-OMat, relaxations of a supercell with an antisite pair, 2 runs (186 atoms): 11 min (9 defect positions) and 14 min (7 defect positions) on 16 vCPUs (AMD EPYC).", "r²SCAN relaxation in a fixed cell, 9 runs (186 atoms, 2×2×2 k-mesh): from 1.9 min (10 steps) to 15 min (26 steps) on 16 vCPUs, summing to 65 min.", "r²SCAN single point, 20 runs: from 17 s (62 atoms, 24 k-points) to 4.9 min (186 atoms, 18 k-points) on 16 vCPUs, summing to 54 min.", "Together these used 38 vCPU-hours.", "Its runs, timed or not, include those on the perfect crystal."]}}